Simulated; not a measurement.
{"formula": "FeGaF5", "space_group": "C2/m", "property": "refractive index and optical absorption", "method": {"name": "r²SCAN+U by independent particles, moved to HSE06's gap, without excitons, local fields, phonons or spin–orbit coupling", "program": "dft", "known_error": "We have no test on magnets, and in our tests on 54 other crystals with direct gaps over 1.2 eV, it missed the refractive index measured below the gap by 3% on average."}, "notes": ["In a magnet one shift for all transitions is crude, and those within an ion's own shell, which colour many such crystals, are missing.", "The onsets share the error of HSE06's gap. In our tests on 44 magnetic insulators of 3d metals, HSE06 missed the measured gap, mostly an edge of absorption, by 0.7 eV on average, and was usually too wide.", "The remaining notes are on the crystal's structure and ground state.", "In our tests on five chlorides and bromides, the gap in r²SCAN with a U was up to 1.5 eV too narrow. We have tested no fluoride, whose gap may be several eV too narrow.", "r²SCAN+U can choose the wrong magnetic order, or give one to a crystal that really has none.", "With a U, an order of the d orbitals can distort a crystal far more than it really does."], "structure": {"cell": {"a": 9.65, "b": 3.709, "c": 6.259, "beta": 128.48}, "sites": [["Fe", "2a", 0, 0, 0], ["Ga", "2d", 0, 0.5, 0.5], ["F", "2c", 0, 0, 0.5], ["F", "4i", 0.2525, 0, 0.2934], ["F", "4i", 0.4752, 0, 0.1754]], "relaxed_in": "r²SCAN+U (U = 2.5 eV on Fe)", "starting_structure": "a calculated one from the Alexandria database"}, "values": {"refractive_index_at_long_wavelengths": 1.48, "electronic_permittivity": 2.2, "refractive_index_at_589_nm": 1.49, "refractive_index_at_589_nm_by_polarisation": {"at 3° from b": 1.49, "at 22° from c": 1.49, "at 60° from a": 1.5}, "birefringence_at_long_wavelengths": 0.011, "birefringence_at_589_nm": 0.011, "abbe_number": 72, "onset_of_direct_absorption_at_1_per_μm_eV": 6.41, "onset_above_band_gap_eV": 2.63, "onset_of_direct_absorption_at_10_per_μm_eV": 7.77, "direct_absorption_at_589_nm_per_μm": 0, "efficiency_of_an_ideal_solar_cell_0.5_μm_thick_by_direct_absorption_percent": 0.0}, "ground_state": {"method": "r²SCAN+U", "program": "dft", "energy_above_hull_meV_per_atom": 27, "magnetic_order": "antiferromagnetic"}, "notes_on_the_results": {"notes": ["Every transition is moved up by 0.68 eV, which makes the least direct gap 3.78 eV, as in HSE06. That is also its band gap.", "The transition across r²SCAN+U's least direct gap is forbidden or nearly so: its Kane energy 2|p|²/m is under 0.01 eV. No transition at that point up to 3.0 eV higher has a mean Kane energy of 1 eV.", "Direct absorption that is under 1 per μm, but can still matter in a thick piece, begins at the least direct gap of 3.78 eV.", "Some polarisation reaches 1 per μm at 6.33 eV, and at 6.64 eV all of them do, a spread of 0.31 eV. The first polarisation lies at 49° from a and the last at 18° from c, 88° apart. In between, the strongest absorption falls back to 1.7 per μm, at 6.56 eV.", "Up to 11 eV, the mean ε₂, smoothed by 0.1 eV, has peaks of 0.22 at 6.8 eV, 1.4 at 8.4 eV and 1.5 at 9.8 eV.", "The remaining notes are on the crystal's structure and ground state.", "The crystal's relaxation began in space group C2/c with 14 atoms in the primitive cell, and ended within 0.03 Å of the higher symmetry of space group C2/m."]}, "run_times": {"this_property": ["HSE06 single point with band energies (14 atoms, 36 k-points, bands at 6 k-points, spin-polarised): 27 s on 16 vCPUs (AMD EPYC).", "r²SCAN+U single point with independent-particle optics (14 atoms, 245 k-points, 114 bands, k·p interpolation between the k-points, spin-polarised): 62 s on 16 vCPUs (AMD EPYC).", "r²SCAN+U single point with independent-particle optics (14 atoms, 245 k-points, 1 k-point for the optics, 32 empty bands, spin-polarised): 33 s on 16 vCPUs (AMD EPYC).", "Together these used 33 vCPU-minutes."]}}